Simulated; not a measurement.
{"formula": "AgAsF6", "space_group": "R-3", "property": "elastic stiffness", "method": {"name": "r²SCAN, from the stresses under strains of about 1% with the atoms relaxed, at 0 K", "program": "dft", "known_error": "In our tests of r²SCAN on semiconductors and insulators without moments, the bulk modulus was typically 6% from the measured one (167 crystals), and the shear modulus 4%, mostly too high (57)."}, "notes": ["The constants are the independent ones, in Voigt's notation, with x along a and y in the plane of a and b.", "The first three moduli are a polycrystal's, as Hill's means of Reuss's and Voigt's bounds, and they give the sound speeds and the Debye temperature. The hydrostatic bulk modulus is a single crystal's, in the limit of zero pressure. The minimum conductivity is Cahill's estimate of what vibrations alone would carry in the same solid fully disordered, at high temperature, and isn't the crystal's.", "An elastically stable crystal can still have unstable vibrations.", "The remaining notes are on the crystal's structure and ground state.", "r²SCAN puts Cu's and Ag's filled d levels too high, so such a compound's gap is typically 1 to 2 eV too narrow, and can close."], "caution": "Some of these results are doubtful; see the notes after them.", "structure": {"cell": {"a": 5.17, "c": 14.512}, "sites": [["Ag", "3a", 0, 0, 0], ["As", "3b", 0, 0, 0.5], ["F", "18f", 0.0377, 0.292, 0.4306]], "relaxed_in": "r²SCAN", "starting_structure": "a calculated one from the Alexandria database"}, "values": {"bulk_modulus_GPa": 16.5, "shear_modulus_GPa": 6.5, "young_modulus_GPa": 17.2, "poisson_ratio": 0.33, "elastically_stable": true, "elastic_constants_GPa": {"C11": 27.2, "C12": 8.8, "C13": 12.4, "C33": 27.4, "C44": 12.0, "C14": -5.6, "C15": 7.0}, "density_g_per_cm3": 4.4, "hydrostatic_bulk_modulus_GPa": 16.5, "bulk_modulus_bounds_GPa": [16.5, 16.5], "shear_modulus_bounds_GPa": [3.1, 9.9], "universal_anisotropy_index": 11, "bulk_over_shear_modulus": 2.55, "young_moduli_along_x_y_z_GPa": [8.3, 8.3, 18.9], "linear_compressibilities_along_x_y_z_per_TPa": [22.1, 22.1, 16.5], "longitudinal_sound_speed_km_per_s": 2.39, "transverse_sound_speed_km_per_s": 1.21, "mean_sound_speed_km_per_s": 1.36, "debye_temperature_K": 168, "minimum_lattice_thermal_conductivity_W_per_m_K": 0.46}, "ground_state": {"method": "r²SCAN", "program": "dft", "energy_above_hull_meV_per_atom": 0, "magnetic_order": "none"}, "notes_on_the_results": {"notes": ["The crystal is so anisotropic that its polycrystal's shear modulus, and what follows from that, is only a rough guide."]}, "run_times": {"this_property": ["r²SCAN relaxation in a fixed cell for the elastic constants, 4 runs (8 atoms, 196 k-points, 4 steps): 14 to 16 s each on 16 vCPUs (AMD EPYC), summing to 60 s.", "r²SCAN relaxation in a fixed cell for the elastic constants (8 atoms, 196 k-points, 1 step): 8 s on 4 vCPUs (AMD EPYC).", "Together these used 17 vCPU-minutes."]}}